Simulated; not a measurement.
{"material": "amorphous Ga₀.₆Zn₀.₄O₁.₃ on Si", "family": "amorphous insulators on silicon, germanium and other cubic channels", "design": {"channel": "Si", "host": "Ga", "guest": "Zn", "share": 0.4, "nitrogen": 0}, "what": "one cell of amorphous Ga₀.₆Zn₀.₄O₁.₃", "formula": "Ga34Zn23O74", "method": "Quenched from the melt with the learned potential PET-MAD, which also gave the vibrations, and relaxed with its cell in r²SCAN (our DFT code). The gap with vibrations is from one snapshot, so its difference from the gap at rest is noisy. A gap is at Γ. It passes over one filled level for every 20 anions, and up to as many empty ones that are spread over fewer than ten atoms. The optical permittivity is from r²SCAN in VASP.", "check_against_measurements": {"summary": "This method failed its check, against internal photoemission from one group on 12 channels and photoemission from seven groups on silicon. Between channels, a change in the insulator's conduction edge over the channel's valence edge was 0.68 eV off (root mean square), where 0.5 was allowed and predicting no change gives 0.70. A change of insulator was 0.69 eV off for electrons, against 0.64, and 0.87 for holes, against 0.92. Without silica, both were about twice as far off as predicting no change. Against internal photoemission, the conduction edges of insulators other than silica lay 0.5 eV too low on silicon, on average, and 0.5 eV too high on germanium. Barriers for holes were 0.7 eV too high on average, and Al₂O₃'s and HfO₂'s on silicon 0.9 to 2.3 eV too high. Nine of the alloy channels weren't compared, SiGe among them. The channel's gap, which the barrier for electrons subtracts, is unchecked, as are the density, the permittivity and the bonds.", "properties": {}}, "caveats": ["By our own rule, a cell is partly crystallised if its cations' strongest Bragg peak is over half a perfect crystal's. Glassy ones have 0.15 to 0.4 of it, and some lie between.", "The hybrid's gaps of these glasses can miss those of real films by about 2 eV either way. Silica's is 9.9 eV against a measured 8.9 (Afanas'ev and Stesmans, 2000)."], "quench_ps": 15.3, "partly_crystallised": false, "density_g_cm3": 5.088, "optical_permittivity_zz": 3.566, "gap_ev": {"r2scan": 2.27, "hse06": 3.498, "dielectric_dependent_pbe0": 4.531, "dielectric_dependent_pbe0_with_vibrations": 4.271}, "cations": {"Ga": {"anions_around": 4.382, "median_bond_angstrom": 1.867}, "Zn": {"anions_around": 3.913, "median_bond_angstrom": 1.975}}, "largest_force_left_ev_angstrom": 0.029, "structure_from_learned_potential": {"lattice_angstrom": [[11.818, 0.0, 0.0], [0.0, 11.818, 0.0], [0.0, 0.0, 11.818]], "sites_fractional": [["O", 0.1979, 0.3319, 0.5223], ["Zn", 0.7197, 0.1302, 0.8419], ["O", 0.062, 0.1245, 0.9207], ["O", 0.6645, 0.8598, 0.9512], ["Zn", 0.8114, 0.7478, 0.5676], ["O", 0.9816, 0.9036, 0.2538], ["Ga", 0.1825, 0.3652, 0.6726], ["O", 0.5444, 0.8145, 0.1785], ["Ga", 0.6087, 0.2056, 0.4148], ["O", 0.6879, 0.7681, 0.6658], ["O", 0.828, 0.0196, 0.4679], ["Zn", 0.9277, 0.4385, 0.9551], ["O", 0.2555, 0.6616, 0.9289], ["O", 0.1958, 0.8972, 0.9666], ["Ga", 0.9201, 0.2925, 0.7044], ["Zn", 0.4773, 0.1315, 0.0127], ["O", 0.0294, 0.0967, 0.3933], ["O", 0.3784, 0.2282, 0.9273], ["O", 0.1953, 0.0451, 0.1856], ["Ga", 0.5039, 0.3061, 0.2023], ["O", 0.7471, 0.9564, 0.2105], ["Ga", 0.3464, 0.3355, 0.0346], ["O", 0.3198, 0.685, 0.435], ["Zn", 0.1229, 0.2814, 0.9238], ["O", 0.5811, 0.0701, 0.4771], ["O", 0.3638, 0.2297, 0.1556], ["Zn", 0.1384, 0.1838, 0.4755], ["Zn", 0.322, 0.675, 0.2626], ["Ga", 0.9365, 0.648, 0.082], ["O", 0.6568, 0.3951, 0.2], ["O", 0.9321, 0.9791, 0.0198], ["Ga", 0.306, 0.0363, 0.6349], ["O", 0.1631, 0.0857, 0.6044], ["Ga", 0.1599, 0.4854, 0.3397], ["Ga", 0.8509, 0.0163, 0.6246], ["Zn", 0.1007, 0.6086, 0.5895], ["O", 0.1148, 0.8142, 0.3946], ["O", 0.7732, 0.2602, 0.7548], ["Ga", 0.2384, 0.8044, 0.4938], ["Ga", 0.0623, 0.9646, 0.9402], ["O", 0.4355, 0.122, 0.6541], ["Zn", 0.69, 0.3092, 0.0433], ["Ga", 0.4182, 0.5583, 0.4363], ["Ga", 0.4302, 0.4399, 0.6909], ["O", 0.9157, 0.4377, 0.7941], ["Zn", 0.7052, 0.1021, 0.1644], ["O", 0.8341, 0.5251, 0.0619], ["O", 0.4187, 0.9778, 0.0151], ["O", 0.8286, 0.7811, 0.4095], ["Ga", 0.7174, 0.5567, 0.9631], ["O", 0.2863, 0.1808, 0.3941], ["O", 0.9056, 0.3272, 0.3172], ["O", 0.1604, 0.7601, 0.623], ["O", 0.6929, 0.5047, 0.6701], ["Ga", 0.9235, 0.4755, 0.4942], ["O", 0.1564, 0.5139, 0.7082], ["Ga", 0.8182, 0.6511, 0.3225], ["Zn", 0.5452, 0.9406, 0.8853], ["Ga", 0.8731, 0.8993, 0.1404], ["Zn", 0.5648, 0.5394, 0.1608], ["Ga", 0.4191, 0.9017, 0.1539], ["Ga", 0.0618, 0.0418, 0.2513], ["Ga", 0.3098, 0.1208, 0.2536], ["O", 0.0495, 0.946, 0.7873], ["O", 0.7227, 0.0162, 0.714], ["Zn", 0.4631, 0.9623, 0.4223], ["Ga", 0.342, 0.3228, 0.4388], ["O", 0.0413, 0.5594, 0.9944], ["O", 0.0626, 0.5354, 0.4467], ["O", 0.1198, 0.3861, 0.2246], ["O", 0.9276, 0.8731, 0.6054], ["Zn", 0.6534, 0.4779, 0.5121], ["Ga", 0.6813, 0.3833, 0.7654], ["O", 0.1749, 0.6092, 0.2328], ["O", 0.5357, 0.3328, 0.741], ["O", 0.8004, 0.5132, 0.4003], ["Zn", 0.5867, 0.645, 0.6502], ["Ga", 0.995, 0.3027, 0.1944], ["Ga", 0.6616, 0.7688, 0.0855], ["Zn", 0.962, 0.8998, 0.431], ["O", 0.5843, 0.1983, 0.1124], ["O", 0.9385, 0.3406, 0.56], ["O", 0.3113, 0.4566, 0.3567], ["O", 0.6804, 0.4125, 0.9208], ["Zn", 0.7149, 0.7883, 0.8198], ["O", 0.2136, 0.3949, 0.9904], ["O", 0.4534, 0.5886, 0.7305], ["Ga", 0.5697, 0.7244, 0.3266], ["O", 0.9507, 0.6434, 0.244], ["Ga", 0.4333, 0.2162, 0.7823], ["O", 0.457, 0.4205, 0.1027], ["O", 0.4297, 0.4293, 0.5342], ["Zn", 0.1498, 0.4976, 0.1008], ["O", 0.778, 0.1647, 0.0006], ["O", 0.4688, 0.6083, 0.283], ["O", 0.4182, 0.849, 0.8221], ["Zn", 0.7193, 0.9276, 0.3785], ["O", 0.5542, 0.1035, 0.8551], ["Ga", 0.0724, 0.7454, 0.2597], ["O", 0.003, 0.6923, 0.7886], ["O", 0.3222, 0.3373, 0.7361], ["Ga", 0.7544, 0.3643, 0.3195], ["O", 0.689, 0.3309, 0.4627], ["O", 0.3053, 0.7941, 0.1546], ["Ga", 0.207, 0.7589, 0.0388], ["Zn", 0.1263, 0.5905, 0.8509], ["O", 0.979, 0.306, 0.0342], ["O", 0.0636, 0.7614, 0.0985], ["O", 0.8249, 0.7642, 0.0816], ["O", 0.9108, 0.6057, 0.5951], ["O", 0.4186, 0.0065, 0.2685], ["O", 0.7264, 0.1887, 0.3062], ["O", 0.4856, 0.2823, 0.3549], ["O", 0.5634, 0.6134, 0.4817], ["Ga", 0.0385, 0.8174, 0.7033], ["Ga", 0.932, 0.1459, 0.0201], ["O", 0.9415, 0.1277, 0.6839], ["Ga", 0.8866, 0.5846, 0.749], ["Ga", 0.3195, 0.949, 0.89], ["O", 0.6873, 0.6625, 0.2431], ["Ga", 0.0888, 0.1011, 0.742], ["O", 0.782, 0.6407, 0.8501], ["O", 0.2638, 0.0503, 0.7903], ["O", 0.0849, 0.2725, 0.7585], ["Zn", 0.8765, 0.1609, 0.3837], ["O", 0.6018, 0.633, 0.0282], ["O", 0.5811, 0.8488, 0.4129], ["Zn", 0.3797, 0.6907, 0.8294], ["O", 0.3351, 0.9251, 0.5265], ["Zn", 0.5873, 0.059, 0.6394], ["O", 0.9661, 0.1462, 0.177]]}, "structure_after_r2scan": {"lattice_angstrom": [[12.116, -0.09, 0.042], [-0.09, 11.646, -0.181], [0.042, -0.181, 11.702]], "sites_fractional": [["O", 0.2029, 0.3294, 0.5267], ["Zn", 0.7277, 0.1193, 0.8459], ["O", 0.0614, 0.1258, 0.9233], ["O", 0.6656, 0.8565, 0.9533], ["Zn", 0.824, 0.7399, 0.5637], ["O", 0.9804, 0.9086, 0.2565], ["Ga", 0.1856, 0.368, 0.6774], ["O", 0.5462, 0.8177, 0.1755], ["Ga", 0.6084, 0.2112, 0.426], ["O", 0.7046, 0.7582, 0.6682], ["O", 0.8291, 0.0277, 0.4736], ["Zn", 0.9244, 0.4342, 0.9468], ["O", 0.2437, 0.6644, 0.9201], ["O", 0.1988, 0.9041, 0.9709], ["Ga", 0.9095, 0.2848, 0.6952], ["Zn", 0.4966, 0.1289, 0.9976], ["O", 0.0256, 0.1071, 0.3993], ["O", 0.3969, 0.2304, 0.9273], ["O", 0.185, 0.0512, 0.186], ["Ga", 0.5045, 0.2976, 0.2041], ["O", 0.7482, 0.953, 0.2117], ["Ga", 0.3462, 0.3275, 0.0418], ["O", 0.3188, 0.6847, 0.4321], ["Zn", 0.1198, 0.2846, 0.9258], ["O", 0.5819, 0.0778, 0.4947], ["O", 0.3667, 0.2207, 0.1569], ["Zn", 0.1455, 0.1781, 0.4792], ["Zn", 0.3234, 0.6754, 0.2593], ["Ga", 0.9361, 0.6457, 0.0793], ["O", 0.6551, 0.394, 0.1991], ["O", 0.9355, 0.9782, 0.0215], ["Ga", 0.3029, 0.0355, 0.639], ["O", 0.1613, 0.0757, 0.6055], ["Ga", 0.1668, 0.4844, 0.3364], ["Ga", 0.8495, 0.0108, 0.629], ["Zn", 0.0848, 0.6025, 0.5912], ["O", 0.1166, 0.8183, 0.3928], ["O", 0.7622, 0.2474, 0.7396], ["Ga", 0.2357, 0.8033, 0.493], ["Ga", 0.0664, 0.9658, 0.9449], ["O", 0.4284, 0.1261, 0.6568], ["Zn", 0.6936, 0.3065, 0.0475], ["Ga", 0.4193, 0.5613, 0.4335], ["Ga", 0.4324, 0.4508, 0.6876], ["O", 0.9139, 0.426, 0.7838], ["Zn", 0.7096, 0.1027, 0.1755], ["O", 0.8348, 0.5187, 0.0615], ["O", 0.4232, 0.9785, 0.0139], ["O", 0.8283, 0.7872, 0.4082], ["Ga", 0.7203, 0.5507, 0.9645], ["O", 0.2885, 0.1761, 0.3963], ["O", 0.9017, 0.3494, 0.3187], ["O", 0.1561, 0.757, 0.6193], ["O", 0.7129, 0.502, 0.679], ["Ga", 0.9237, 0.4586, 0.4664], ["O", 0.1553, 0.5174, 0.7065], ["Ga", 0.8165, 0.6562, 0.3168], ["Zn", 0.5443, 0.9232, 0.8835], ["Ga", 0.875, 0.9008, 0.143], ["Zn", 0.5611, 0.5364, 0.158], ["Ga", 0.4232, 0.9006, 0.1507], ["Ga", 0.0544, 0.0524, 0.2543], ["Ga", 0.3066, 0.1137, 0.2527], ["O", 0.0519, 0.9437, 0.7902], ["O", 0.727, 0.0023, 0.7187], ["Zn", 0.4652, 0.9698, 0.4298], ["Ga", 0.3419, 0.3224, 0.4379], ["O", 0.0387, 0.5552, 0.9915], ["O", 0.064, 0.5215, 0.4429], ["O", 0.1194, 0.3831, 0.2218], ["O", 0.932, 0.8731, 0.6017], ["Zn", 0.6667, 0.499, 0.5184], ["Ga", 0.6782, 0.3742, 0.7614], ["O", 0.1758, 0.61, 0.232], ["O", 0.5326, 0.3403, 0.7325], ["O", 0.7934, 0.5208, 0.3967], ["Zn", 0.5771, 0.6703, 0.6453], ["Ga", 0.99, 0.31, 0.1963], ["Ga", 0.6671, 0.768, 0.0881], ["Zn", 0.9633, 0.9081, 0.4307], ["O", 0.5894, 0.1895, 0.1156], ["O", 0.9189, 0.3192, 0.5414], ["O", 0.3134, 0.4533, 0.3512], ["O", 0.6818, 0.403, 0.9193], ["Zn", 0.7301, 0.7845, 0.8248], ["O", 0.2198, 0.3888, 0.9958], ["O", 0.4567, 0.6014, 0.7286], ["Ga", 0.5692, 0.7345, 0.3197], ["O", 0.95, 0.6439, 0.243], ["Ga", 0.4207, 0.2321, 0.7753], ["O", 0.4575, 0.4139, 0.1089], ["O", 0.4227, 0.4348, 0.5321], ["Zn", 0.1467, 0.4972, 0.0967], ["O", 0.7824, 0.1647, 0.0004], ["O", 0.4703, 0.613, 0.2824], ["O", 0.4109, 0.8523, 0.816], ["Zn", 0.7233, 0.9317, 0.385], ["O", 0.5653, 0.087, 0.8448], ["Ga", 0.0729, 0.7445, 0.2594], ["O", 0.9913, 0.6855, 0.7731], ["O", 0.3233, 0.3539, 0.7432], ["Ga", 0.7469, 0.3664, 0.3203], ["O", 0.6821, 0.3446, 0.4674], ["O", 0.3127, 0.7889, 0.146], ["Ga", 0.2061, 0.7628, 0.0376], ["Zn", 0.1103, 0.5975, 0.845], ["O", 0.9778, 0.3092, 0.0336], ["O", 0.0663, 0.7613, 0.0987], ["O", 0.8288, 0.7625, 0.0799], ["O", 0.9097, 0.5894, 0.5821], ["O", 0.4105, 0.9998, 0.2739], ["O", 0.7301, 0.1939, 0.3187], ["O", 0.4869, 0.2773, 0.358], ["O", 0.561, 0.6176, 0.4855], ["Ga", 0.0367, 0.8149, 0.7005], ["Ga", 0.9321, 0.1464, 0.0208], ["O", 0.9417, 0.125, 0.6906], ["Ga", 0.8617, 0.5673, 0.7325], ["Ga", 0.3202, 0.9566, 0.8926], ["O", 0.688, 0.672, 0.24], ["Ga", 0.0878, 0.1008, 0.744], ["O", 0.7916, 0.6362, 0.8579], ["O", 0.2621, 0.0559, 0.7952], ["O", 0.0914, 0.2712, 0.7587], ["Zn", 0.8805, 0.1849, 0.4225], ["O", 0.6069, 0.6282, 0.0289], ["O", 0.5827, 0.857, 0.4147], ["Zn", 0.3644, 0.6938, 0.8223], ["O", 0.3358, 0.9228, 0.5291], ["Zn", 0.5869, 0.0672, 0.6615], ["O", 0.9596, 0.1525, 0.1802]]}, "run_times": ["r²SCAN and HSE06 on the channel's crystal in our DFT code (8 atoms): 26 s on 16 vCPUs (Intel Xeon).", "melt, quench and vibrations of the glass with PET-MAD, 6 runs (131 atoms): 2,308 to 2,856 s each on 4 vCPUs (AMD EPYC).", "r²SCAN relaxation of the glass in our DFT code, 6 runs (131 atoms): 234 to 1,365 s each on 16 vCPUs (AMD EPYC, Intel Xeon).", "levels of the glass in our DFT code, once with HSE06 and twice with dielectric-dependent PBE0, 6 runs (131 atoms): 646 to 1,236 s each on 16 vCPUs (Intel Xeon).", "melt and quench of the insulator on the channel with PET-MAD, 10 runs (242 atoms): 723 to 1,331 s each on 16 vCPUs (AMD EPYC, Intel Xeon).", "r²SCAN relaxation of the stack in our DFT code, 10 runs (242 atoms): 180 to 331 s each on 16 vCPUs (AMD EPYC, Intel Xeon)."]}